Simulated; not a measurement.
{"formula": "ZnInGa5", "space_group": "P4/mmm", "property": "relaxed structure and formation energy", "method": {"name": "r²SCAN", "program": "dft", "known_error": "On alloys and other crystals with few anions or none in our tests, it missed measured formation enthalpies by 0.05 eV per atom and volumes by 1.5% on average. Its competing phases and elements may have used any of our builds. Put on one zero, their energies agreed within 0.13 meV per atom in nine of ten, but about one magnetic run in fifty ended in another state."}, "notes": ["The hull is built from a list of measured and predicted phases of these elements, in the same method. Most of those were relaxed by a learned potential and then loosely by DFT, which in a few left the potential's cell as it was.", "The states at the Fermi level are averaged over about 0.1 eV.", "A label such as Ga1 counts that element's sites, in the structure's order.", "The formation energy is relative to hcp Zn, tetragonal In and α-Ga.", "Our list of phases has no other structure of this formula, so none was compared."], "values": {"formation_energy_eV_per_atom": 0.131, "energy_above_hull_meV_per_atom": 134, "cohesive_energy_eV_per_atom": 2.45, "band_gap_eV": 0.0, "states_at_fermi_level_per_eV_per_atom": 0.36, "unenhanced_sommerfeld_coefficient_mJ_per_K2_per_mol_of_atoms": 0.86, "density_g_per_cm3": 6.53, "volume_Å3_per_atom": 19.21, "magnetic_order": "none", "dimensions_of_bonding": 3, "is_polar": false, "nearest_neighbours_Å": {"Zn–Ga": 2.64, "In–Ga": 2.9}, "neighbours": {"Zn": "8 Ga at 2.64 Å [cube]", "In": "12 Ga (4 at 2.90 and 8 at 3.10 Å) [cuboctahedron]", "Ga1": "4 In at 2.90 Å and 8 Ga at 3.10 Å [cuboctahedron]", "Ga2": "2 Zn at 2.64 Å, 7 Ga (4 at 2.90, 2 at 3.10 and 1 at 3.33 Å) and 2 In at 3.10 Å"}, "shortest_distances_of_other_pairs_Å": {"Zn–In": 3.99}, "lowest_mixture_of_other_formulas": [{"formula": "Ga", "share_of_atoms": 0.714}, {"formula": "ZnIn2", "space_group": "Fm-3m", "share_of_atoms": 0.214, "formation_energy_eV_per_atom": -0.011, "structure_is_from": "Alexandria"}, {"formula": "Zn", "share_of_atoms": 0.071}], "energy_above_that_mixture_meV_per_atom": 134}, "structure": {"cell": {"a": 4.103, "c": 7.987}, "sites": [["Zn", "1a", 0, 0, 0], ["In", "1b", 0, 0, 0.5], ["Ga", "1d", 0.5, 0.5, 0.5], ["Ga", "4i", 0, 0.5, 0.2083]], "relaxed_in": "r²SCAN", "before_relaxation": {"source": "a calculated one from the Alexandria database", "space_group": "P4/mmm", "cell": {"a": 4.295, "c": 7.732}, "sites": [["Zn", "1a", 0, 0, 0], ["In", "1b", 0, 0, 0.5], ["Ga", "1d", 0.5, 0.5, 0.5], ["Ga", "4i", 0, 0.5, 0.2076]]}}, "notes_on_the_results": {"notes": ["DFT reaches this structure both by itself and after a learned potential has taken the relaxation's first steps. No distortion of lower symmetry was looked for, except any that an order of spins or orbitals brings, so the crystal may be unstable against one.", "No moments survive from a start with parallel spins."]}, "run_times": {"relaxation_and_ground_state": ["The learned potential PET-MAD, first guess at the structure, which DFT may not use (7 atoms): 19 s on 4 vCPUs (AMD EPYC).", "r²SCAN single point, 4 runs (7 atoms): from 4 s (216 k-points, light settings) to 12 s (64 k-points, spin-polarised) on 4 vCPUs, summing to 33 s.", "r²SCAN relaxation, 3 runs (7 atoms): from 15 s (100 k-points, 7 steps) to 24 s (294 k-points, 6 steps) on 4 vCPUs (Intel Xeon), summing to 56 s.", "r²SCAN relaxation (7 atoms, 648 k-points, 9 steps): 10 s on 16 vCPUs (AMD EPYC).", "r²SCAN single point with band energies (7 atoms, 384 k-points, bands at 160 k-points): 8 s on 4 vCPUs (AMD EPYC).", "Together these used 10 vCPU-minutes."]}}